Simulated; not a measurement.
{"formula": "Mg3Bi2", "space_group": "P-3m1", "property": "point defect", "of": {"defect": "Zn on Mg's site", "site": ["Mg", "2d", "1/3", "2/3", 0.3711]}, "method": {"name": "r²SCAN+rVV10 supercell at one k-point, searched from several starting structures in PBEsol, corrected for its size, and set against HSE06's band edges", "program": "VASP 6.6.1, with our DFT code for the band edges and the permittivity, and pydefect 0.10.1 for the correction"}, "notes": ["Charges from +2 to −2 were calculated, in a supercell of 50 atoms whose images lie 10.9 Å apart. There, at one mean-value k-point, away from Γ, VASP relaxed 16 defect structures with PBEsol, and then, with r²SCAN+rVV10, the best at each charge that the defect held. A relaxation stops, often at its first step in the second functional, once it is predicted to gain under 4 meV more in the first or 8 meV in the second, and that gain is counted. One that runs out of steps may have up to 50 meV left. The size correction (after Kumagai and Oba) uses a static permittivity of 27 to 31 by axis, from our DFT code's perturbation theory with r²SCAN. That functional gives this crystal a direct gap of only 0.47 eV, so the permittivity is a rough one, from a coarse k-mesh that avoids the points of high symmetry. Of two sites it is on the one that is lowest at a charge of 0, by 0.68 eV in PBEsol. Its other charges were started only there, and on another site its levels may differ.", "An electron that might trap itself beside it wasn't sought. Only the nearest neighbours are listed, so longer bonds may be left out.", "The remaining notes are on the crystal's structure and ground state.", "Without spin–orbit coupling, the gap in r²SCAN+rVV10 of a compound of Pb, Bi or Po can be far wider than the real one, as it is in PbTe and Bi₂Te₃.", "With spin–orbit coupling a gap in r²SCAN+rVV10 is usually too narrow, so it needn't be nearer the real one than the gap without."], "values": {"host_band_gap_eV": 0.24, "stable_charges": [0], "transition_levels": [], "formation_energy_with_fermi_level_at_valence_band_top_eV": {"0": 0.19}, "formation_energy_with_fermi_level_in_mid_gap_eV": 0.19, "growth_for_these_energies": {"favours_the_defect": "most", "chemical_potentials_from_elements_at_0_K_eV": {"Zn": 0.0, "Mg": -0.52}, "in_equilibrium_with": ["elemental Bi", "elemental Zn"]}}, "structure": {"cell": {"a": 4.647, "c": 7.373}, "sites": [["Mg", "1a", 0, 0, 0], ["Mg", "2d", "1/3", "2/3", 0.3711], ["Bi", "2d", "1/3", "2/3", 0.7773]], "relaxed_in": "r²SCAN+rVV10", "starting_structure": "a calculated one from the Materials Project"}, "ground_state": {"method": "r²SCAN+rVV10", "program": "our DFT code", "energy_above_hull_meV_per_atom": 0, "magnetic_order": "none"}, "notes_on_the_results": {"notes": ["Aligned by the mean electrostatic potential, HSE06's valence-band top lies 0.14 eV below r²SCAN+rVV10's, and its conduction-band bottom 0.08 eV below r²SCAN+rVV10's, whose gap is 0.19 eV with the supercell's settings. Spin–orbit coupling is left out, and may narrow that gap by up to about 1 eV. Unless it is said below, a deep level stays put while those edges move, so its depth changes by that edge's shift.", "The defect is neutral at every Fermi level, with no level in the gap.", "At a charge of 0, it has 4 Bi at 2.85 Å and 3 Mg at 3.00 to 3.03 Å, where Mg had 4 Bi at 2.90 to 2.99 Å and 3 Mg at 3.29 Å, and lies 0.3 Å off the site.", "The remaining notes are on the crystal's structure and ground state.", "Spin–orbit coupling takes the ground state's density of states at the Fermi level from 0.00 to 0.03 per eV per atom."], "on_the_method": {"known_error": "This sort of defect wasn't checked systematically, but donors' levels deeper than 0.1 eV were 0.4 eV from measured ones on average, and anion vacancies' 0.6 eV; formation energies were 0.5 eV off for Schottky and Frenkel pairs, nearly all in halides, and a like calculation of neutral oxygen vacancies was 0.8 eV off."}}, "run_times": {"this_property": ["Our DFT code, r²SCAN single point, 2 runs (5 atoms): 4 s (75 k-points) and 11 s (320 k-points) on 4 vCPUs (Intel Xeon).", "Our DFT code, r²SCAN single point with band energies, 4 runs (5 atoms, 240 k-points): from 4 s (bands at 4 k-points) to 10 s (bands at 118 k-points) on 4 vCPUs, summing to 24 s.", "Our DFT code, HSE06 single point with band energies, 4 runs (5 atoms, 144 k-points): from 16 s (bands at 2 k-points) to 49 s (bands at 4 k-points) on 16 vCPUs, summing to 2.3 min.", "Our DFT code, r²SCAN single point with band energies (5 atoms, 196 k-points, bands at 4 k-points): 6 s on 4 vCPUs (Intel Xeon).", "Our DFT code, r²SCAN DFPT permittivity and Born charges with their ground state (5 atoms, 75 k-points): 2.3 min on 4 vCPUs (Intel Xeon).", "Our DFT code, r²SCAN DFPT Γ-point phonons with their ground state (5 atoms, 75 k-points): 4.1 min on 4 vCPUs (Intel Xeon).", "pydefect, finite-size charge corrections, 12 runs: 2 to 3 s each on 4 vCPUs (AMD EPYC), summing to 28 s.", "Its runs, timed or not, include those on the perfect crystal, and any on an element, but not those behind its hull of competing phases."]}}